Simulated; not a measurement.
{"formula": "Pd8GeP2", "space_group": "C2/m", "property": "orbital make-up of the electronic states", "method": {"name": "r²SCAN, with Löwdin's projections of the states", "program": "our DFT code", "known_error": "In our tests on 61 crystals, our DFT code and VASP agreed within 0.05 eV on a centre and 1 point on a share nine times in ten, but another choice of orbitals often changes a share by 10 to 60% of itself, and typically moves a centre by 0.1 eV, or by 0.3 for an early metal's d and 0.7 for a metal's p."}, "notes": ["Our DFT code projects the states on free atoms' orbitals, made orthogonal by Löwdin's method, and our own script averages over energy, so counts and shares are approximate.", "A shell's centre is the mean energy of the middle 80% of its filled states, over all its element's atoms, and its marks are the means around their 10% and 90% points. Its count includes its share of the bonds, so a formally empty shell has one too.", "Energies are from the Fermi level, and states are counted down to −12 eV, or −17 for Ge 4s, Ge 4p and P 3p. A shell may have gaps between its marks, so its centre is a mean and needn't be a level. Weight in a distant band can pull a mark far out, and the centre too.", "Densities of states are of both spins, and are converged to about 5%, except beside narrow peaks and in dips. Those at the Fermi level are averaged over about 0.1 eV, so beside a steep edge they take in its tail.", "The rest of the states lies in shells that aren't named, such as most elements' outer s, or in no orbital, as between the atoms. Most metals' empty p shells aren't projected on, so their neighbours' counts and shares take in part of that weight."], "structure": {"cell": {"a": 14.473, "b": 4.055, "c": 5.917, "beta": 111.95}, "sites": [["Pd", "4i", 0.0917, 0, 0.4699], ["Pd", "4i", 0.1795, 0, 0.9784], ["Pd", "4i", 0.3065, 0, 0.6802], ["Pd", "4i", 0.4644, 0, 0.2036], ["Ge", "2a", 0, 0, 0], ["P", "4i", 0.3267, 0, 0.3154]], "relaxed_in": "r²SCAN", "starting_structure": "a calculated one from the Alexandria database"}, "values": {"filled_shells": {"Pd 4d": {"electrons_per_atom": 9.2, "centre_eV": -3.27, "lower_mark_eV": -5.6, "upper_mark_eV": -1.4}, "Ge 4s": {"electrons_per_atom": 1.4, "centre_eV": -9.58, "lower_mark_eV": -10.4, "upper_mark_eV": -3.0}, "Ge 4p": {"electrons_per_atom": 2.8, "centre_eV": -4.13, "lower_mark_eV": -6.2, "upper_mark_eV": -0.8}, "P 3p": {"electrons_per_atom": 3.4, "centre_eV": -5.44, "lower_mark_eV": -7.0, "upper_mark_eV": -1.1}}, "states_at_the_fermi_level_per_eV_per_atom": 0.37, "mean_states_per_eV_per_atom_in_ranges_from_the_fermi_level": {"−1.5 to 0 eV": 0.71, "−0.3 to 0 eV": 0.38, "0 to 0.3 eV": 0.34, "0 to 1.5 eV": 0.35}, "shares_at_the_fermi_level_percent": {"Pd 4d": 53, "P 3p": 21, "Ge 4p": 9, "Ge 4s": 2, "the rest": 15}, "states_at_the_fermi_level_per_eV_per_atom_of_its_element": {"Pd 4d": 0.27, "Ge 4s": 0.066, "Ge 4p": 0.35, "P 3p": 0.43}}, "ground_state": {"method": "r²SCAN", "program": "our DFT code", "energy_above_hull_meV_per_atom": 41, "magnetic_order": "none"}, "notes_on_the_results": {"notes": ["Within 1.5 eV of the Fermi level the density of states, per eV and atom and averaged over about 0.1 eV, is highest (1.45) at −1.40 eV. Within 1.5 eV of the Fermi level it is lowest (0.21) at +0.50 eV."]}, "run_times": {"this_property": ["Our DFT code, r²SCAN single point with density of states (11 atoms, 567 k-points, 3,468-point k-mesh for the density of states): 83 s on 16 vCPUs (AMD EPYC)."]}}